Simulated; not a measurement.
{"formula": "LaAu3Ge", "space_group": "Cm", "property": "surface energy and work function", "of": {"face": "(1 1 -1)", "terminations": ["Au, with Ge at 0.76 Å beneath it as cut", "Au, with La at 0.88 Å beneath it as cut"]}, "method": {"name": "r²SCAN on a slab", "program": "dft", "known_error": "In our r²SCAN tests, work functions were 0.2 eV too low on average and up to 0.7 (37 faces of 16 crystals), and five elements' mean surface energies within 21% of measurement; compounds' are untested."}, "notes": ["The surface stress is rough: in our test on one face of a metal, it went from 0.8 to 1.9 N/m with the mesh and the thickness.", "The cut breaks 15.5 La–Au (3.44 to 3.61 Å), 11.6 Au–Au (2.81 to 2.82 Å), 7.8 La–Ge (3.34 to 3.57 Å) and 3.9 Au–Ge (2.54 Å) bonds per nm², for the two new faces together.", "The slab's two sides differ, so its energy and stress are their means, and any pair of numbers is in the order of the terminations.", "The slab is bare and stoichiometric. A learned potential (PET-OMat) chose its cut and starting positions, from which r²SCAN relaxed it, with its middle held. A reconstruction may have been missed, and no other thickness was tried.", "The values leave out spin–orbit coupling."], "caution": "Some of these results are doubtful; see the notes after them.", "structure": {"cell": {"a": 6.564, "b": 6.557, "c": 6.027, "beta": 123.1}, "sites": [["La", "2a", 0, 0, 0], ["Au", "2a", 0.3724, 0, 0.7926], ["Au", "4b", 0.4962, 0.2218, 0.4816], ["Ge", "2a", 0.6748, 0, 0.2741]], "relaxed_in": "r²SCAN", "starting_structure": "a calculated one from the Alexandria database", "slab": {"atoms": 20, "thickness_A": 16.9, "surface_cell": {"a": 4.64, "b": 6.02, "gamma": 112.7}}}, "values": {"mean_surface_energy_J_per_m2": 0.85, "work_function_eV": [4.48, 4.09], "mean_tensile_surface_stress_averaged_over_directions_N_per_m": 0.5, "outer_atoms_move_out_from_slab_middle_A": [{"Au": -0.49}, {"Au": 0.58}]}, "ground_state": {"method": "r²SCAN", "program": "dft", "energy_above_hull_meV_per_atom": 34, "magnetic_order": "none"}, "notes_on_the_results": {"notes": ["Relaxing moves Au atoms by up to 3.3 Å, so the values are of a face that has rearranged, and may no longer end as it was cut.", "Another cut of this face gives 0.92 J/m², as the mean of its two sides.", "The remaining notes are on the crystal's structure and ground state.", "The crystal's relaxation moved far from the starting structure."]}, "run_times": {"this_property": ["The learned potential PET-OMat, first guess at the structure, which DFT may not use (5 atoms): 10 s on 4 vCPUs (AMD EPYC).", "The learned potential PET-OMat, screening and relaxations of candidate slabs, 3 runs (at most 112 atoms): from 61 s (1 face) to 2.6 min (12 faces) on 16 vCPUs, summing to 4.7 min.", "r²SCAN relaxation in a fixed cell (30 atoms, 36 k-points, cell with vacuum, 7 steps): 7 s on one H100 GPU.", "r²SCAN single point, 3 runs: from 1.7 min (5 atoms, 1,872 k-points) to 4.5 min (30 atoms, 81 k-points, cell with vacuum) on 4 vCPUs (Intel Xeon), summing to 8.2 min.", "r²SCAN relaxation in a fixed cell, 4 runs (cell with vacuum): from 87 s (20 atoms, 64 k-points, 6 steps) to 11 min (40 atoms, 30 k-points, 12 steps) on 16 vCPUs, summing to 22 min.", "r²SCAN single point, 7 runs: from 37 s (10 atoms, 936 k-points) to 5.7 min (40 atoms, 63 k-points, cell with vacuum) on 16 vCPUs, summing to 13 min.", "Together these used 11 vCPU-hours and 7 s of an H100.", "These runs were for 5 cuts of its faces together."]}}